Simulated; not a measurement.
{"formula": "BSb", "space_group": "F-43m", "property": "relaxed structure and ground state", "method": {"name": "r²SCANh", "program": "dft", "in_general": "The crystal is relaxed with density functional theory in a plane-wave PAW code, using r²SCANh, a hybrid of r²SCAN with a tenth of exact exchange, with spin. DFT starts from a learned potential's guess (PET-MAD or PET-OMat) where that lies near the starting structure, and from the starting structure too where the guess goes far. A few collinear magnetic orders are tried wherever a moment survives, and the relaxation keeps the starting symmetry unless such an order lowers it. All this is at 0 K, for perfectly ordered crystals, without zero-point energy, spin–orbit coupling, a Hubbard U or long-range dispersion forces. Here r²SCAN relaxes each crystal first and searches its magnetic orders. r²SCANh then relaxes it again on a coarser k-mesh, and its energy is corrected to the usual mesh by the change that r²SCAN shows between the two. That leaves an error of about 2 meV per atom in an insulator, and up to 20 in a metal. Where both functionals give a crystal no moments and a gap of over 0.15 eV, and r²SCAN shows that the coarser mesh displaces its structure, that is corrected in the same way."}, "values": {"volume_Å3_per_atom": 17.93, "density_g_per_cm3": 6.14, "formation_energy_eV_per_atom": 0.289, "band_gap_eV": 1.28, "least_direct_gap_eV": 3.47, "magnetic_order": "none"}, "structure": {"cell": {"a": 5.235}, "sites": [["B", "4a", 0, 0, 0], ["Sb", "4c", 0.25, 0.25, 0.25]], "relaxed_in": "r²SCANh", "starting_structure": "a calculated one from the Materials Project", "before_relaxation": {"space_group": "F-43m", "cell": {"a": 5.282}, "sites": [["B", "4a", 0, 0, 0], ["Sb", "4c", 0.25, 0.25, 0.25]]}}, "notes_on_the_results": {"notes": ["Relaxed BSb: space group F-43m, 2 atoms in the primitive cell, 17.93 Å³ per atom, 6.14 g/cm³", "Neighbours: B has 4 Sb at 2.27 Å. Sb has 4 B at 2.27 Å [SbB₄ tetrahedron]. The shortest Sb–Sb distance is 3.70 Å.", "Formation energy: 0.289 eV per atom, from α-rhombohedral B (space group R-3m) and rhombohedral Sb (space group R-3m).", "Magnetism: no moments.", "r²SCAN had relaxed the crystal to 18.07 Å³ per atom.", "Band gap (r²SCANh): 1.28 eV, indirect, from Γ to X. The least direct gap is 3.47 eV, at Γ. On this structure r²SCAN's gap is 0.85 eV, and its least direct gap is 2.92 eV."]}, "run_times": {"this_calculation": ["The learned potential PET-MAD, first guess at the structure, which DFT may not use (2 atoms): 13 s on 4 vCPUs (AMD EPYC).", "r²SCAN single point, 4 runs (2 atoms): from 5 s (6×6×6 k-mesh) to 11 s (1,024 k-points) on 4 vCPUs (Intel Xeon), summing to 30 s.", "r²SCAN relaxation (2 atoms, 8×8×8 k-mesh, 4 steps): 6 s on 4 vCPUs (Intel Xeon).", "r²SCANh relaxation (2 atoms, 6×6×6 k-mesh, 4 steps): 19 s on 16 vCPUs (Intel Xeon).", "r²SCAN single point with band energies, 2 runs (2 atoms, 9×9×9 k-mesh): 7 s (bands at 132 k-points) and 12 s (bands at 12 k-points) on 4 vCPUs (Intel Xeon).", "r²SCANh single point (2 atoms, 432 k-points): 10 s on 16 vCPUs (Intel Xeon).", "r²SCANh single point with band energies (2 atoms, 432 k-points, bands at 1 k-point): 17 s on 16 vCPUs (Intel Xeon).", "Together these used 17 vCPU-minutes."]}}